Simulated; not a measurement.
{"formula": "Be2GeO4", "space_group": "R-3", "property": "Bader charges", "method": {"name": "r²SCAN, with Bader's analysis of the density", "program": "our DFT code", "known_error": "In our tests on over 100 crystals, our DFT code's and VASP's mean charges of an element differed by 0.01 e in the median, and by about 0.3 e at most, in perchlorates, where our DFT code's match a calculation with all the electrons."}, "notes": ["A Bader charge is not an oxidation state: in a salt it's usually smaller, and in an alloy it also counts how the atoms share the space.", "Our own script averages the atoms' charges, and gives any maximum of the density on a bond between two like atoms of a non-metal or metalloid to those atoms.", "The remaining notes are on the crystal's structure and ground state.", "The gap in r²SCAN is typically 20 to 30% too narrow, by our tests."], "structure": {"cell": {"a": 12.751, "c": 8.436}, "sites": [["Be", "18f", 0.0146, 0.2086, 0.4156], ["Be", "18f", 0.02, 0.2138, 0.085], ["Ge", "18f", 0.0182, 0.2129, 0.7502], ["O", "18f", 0.0021, 0.6612, 0.2499], ["O", "18f", 0.0811, 0.2059, 0.25], ["O", "18f", 0.0897, 0.2098, 0.5746], ["O", "18f", 0.0946, 0.2136, 0.9247]], "relaxed_in": "r²SCAN", "starting_structure": "a calculated one from the Materials Project"}, "values": {"mean_charges_e": {"Be": 1.77, "Ge": 2.5, "O": -1.51}, "mean_basin_volumes_Å3": {"Be": 1.4, "Ge": 7.4, "O": 13.9}}, "ground_state": {"method": "r²SCAN", "program": "our DFT code", "energy_above_hull_meV_per_atom": 0, "magnetic_order": "none"}, "run_times": {"this_property": ["Our DFT code, r²SCAN single point with Bader charges (42 atoms, 5×5×5 k-mesh): 25 s on 16 vCPUs (Intel Xeon)."]}}